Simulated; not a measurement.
{"formula": "SrCrTeO6", "space_group": "P-31c", "property": "infrared spectrum", "method": {"name": "r²SCAN, from the harmonic vibrations at Γ and the Born charges, with those charges from Berry phases, and with the electronic permittivity in HSE06", "program": "dft", "known_error": "In our tests of r²SCAN on 200 measured infrared and Raman lines of 41 crystals, half of the frequencies were within 1.6% and nine in ten within 7%, soft ones worst, but no intensity was compared with a measurement; none of those tests was on a magnet."}, "notes": ["In our tests HSE06's electronic permittivity was 5% below the measured one in MnO, and 7 to 25% below PBEsol+U's in four oxides.", "By symmetry, the optical modes are 3A1g + 8Eg, seen in Raman spectra alone; 5A2u + 9Eu, seen in infrared spectra alone; and 4A1u + 5A2g, seen in neither.", "Only a few kinds of bond are examined in naming a mode's motion, so it may also stretch others.", "The magnetic order has less symmetry than the atoms, and the modes are averaged over its domains, so any splitting that it causes is left out.", "The lines are at their harmonic, transverse frequencies. Stability away from Γ wasn't calculated. Intensities are areas, averaged over directions and for a mole of the formula as it's written. A relative one has the largest as 100, and is null where symmetry forbids the line. Brackets give the direction of the field that is absorbed. Only the main shares of the kinetic energy are given.", "The values leave out spin–orbit coupling.", "The remaining notes are on the crystal's structure and ground state.", "r²SCAN can choose the wrong magnetic order, or give one to a crystal that really has none."], "caution": "The crystal's structure or ground state is in some doubt; see the notes after the results.", "structure": {"cell": {"a": 5.118, "c": 10.789}, "sites": [["Sr", "2b", 0, 0, 0], ["Cr", "2c", "1/3", "2/3", 0.25], ["Te", "2d", "2/3", "1/3", 0.25], ["O", "12i", -0.0021, 0.3826, 0.6499]], "relaxed_in": "r²SCAN", "starting_structure": "a calculated one from the Alexandria database"}, "values": {"infrared_active_lines": 14, "strongest_line_cm-1": 445, "its_intensity_km_per_mol": 2085, "total_intensity_km_per_mol": 6546, "highest_polar_longitudinal_frequency_cm-1": 727, "lines": [{"frequency_cm-1": 68, "symmetry": "Eg", "relative_intensity": null, "raman_active": true, "kinetic_energy": "Te 47%, O 34%, Cr 19%"}, {"frequency_cm-1": 104, "symmetry": "A2g", "relative_intensity": null, "raman_active": false, "kinetic_energy": "Te 50%, O 35%"}, {"frequency_cm-1": 106, "symmetry": "Eu (⊥ c)", "relative_intensity": 0, "raman_active": false, "kinetic_energy": "Sr 99%"}, {"frequency_cm-1": 125, "symmetry": "Eu (⊥ c)", "relative_intensity": 8, "raman_active": false, "kinetic_energy": "Sr 75%"}, {"frequency_cm-1": 144, "symmetry": "A2u (∥ c)", "relative_intensity": 7, "raman_active": false, "kinetic_energy": "Sr 64%, O 28%"}, {"frequency_cm-1": 187, "symmetry": "A1u", "relative_intensity": null, "raman_active": false, "kinetic_energy": "Sr 98%"}, {"frequency_cm-1": 193, "symmetry": "A2g", "relative_intensity": null, "raman_active": false, "kinetic_energy": "Cr 48%, Te 37%"}, {"frequency_cm-1": 194, "symmetry": "A2u (∥ c)", "relative_intensity": 0, "raman_active": false, "kinetic_energy": "Te 44%, Cr 42%"}, {"frequency_cm-1": 207, "symmetry": "Eu (⊥ c)", "relative_intensity": 5, "raman_active": false, "kinetic_energy": "O 99%"}, {"frequency_cm-1": 222, "symmetry": "Eg", "relative_intensity": null, "raman_active": true, "kinetic_energy": "O 99%"}, {"frequency_cm-1": 271, "symmetry": "A2u (∥ c)", "relative_intensity": 2, "raman_active": false, "kinetic_energy": "O 75%"}, {"frequency_cm-1": 274, "symmetry": "A2g", "relative_intensity": null, "raman_active": false, "kinetic_energy": "O 86%"}, {"frequency_cm-1": 285, "symmetry": "A1u", "relative_intensity": null, "raman_active": false, "kinetic_energy": "O 99%"}, {"frequency_cm-1": 298, "symmetry": "A1g", "relative_intensity": null, "raman_active": true, "kinetic_energy": "O 100%"}, {"frequency_cm-1": 321, "symmetry": "Eu (⊥ c)", "relative_intensity": 56, "raman_active": false, "kinetic_energy": "O 80%, Te 19%"}, {"frequency_cm-1": 328, "symmetry": "Eg", "relative_intensity": null, "raman_active": true, "kinetic_energy": "O 79%, Te 20%"}, {"frequency_cm-1": 376, "symmetry": "Eu (⊥ c)", "relative_intensity": 4, "raman_active": false, "kinetic_energy": "Cr 65%, Te 21%"}, {"frequency_cm-1": 377, "symmetry": "Eg", "relative_intensity": null, "raman_active": true, "kinetic_energy": "Cr 65%, Te 20%"}, {"frequency_cm-1": 445, "symmetry": "Eu (⊥ c)", "relative_intensity": 100, "raman_active": false, "kinetic_energy": "O 92%", "motion": "stretches Cr–O"}, {"frequency_cm-1": 454, "symmetry": "Eg", "relative_intensity": null, "raman_active": true, "kinetic_energy": "O 94%", "motion": "stretches Cr–O"}, {"frequency_cm-1": 505, "symmetry": "Eu (⊥ c)", "relative_intensity": 67, "raman_active": false, "kinetic_energy": "O 90%", "motion": "stretches Cr–O"}, {"frequency_cm-1": 509, "symmetry": "Eg", "relative_intensity": null, "raman_active": true, "kinetic_energy": "O 90%", "motion": "stretches Cr–O"}, {"frequency_cm-1": 579, "symmetry": "Eu (⊥ c)", "relative_intensity": 14, "raman_active": false, "kinetic_energy": "O 96%", "motion": "stretches Te–O"}, {"frequency_cm-1": 580, "symmetry": "A2u (∥ c)", "relative_intensity": 5, "raman_active": false, "kinetic_energy": "O 89%", "motion": "stretches Cr–O"}, {"frequency_cm-1": 582, "symmetry": "A2g", "relative_intensity": null, "raman_active": false, "kinetic_energy": "O 94%", "motion": "stretches Cr–O and Te–O"}, {"frequency_cm-1": 587, "symmetry": "Eg", "relative_intensity": null, "raman_active": true, "kinetic_energy": "O 96%", "motion": "stretches Te–O"}, {"frequency_cm-1": 641, "symmetry": "A1g", "relative_intensity": null, "raman_active": true, "kinetic_energy": "O 100%", "motion": "stretches Cr–O"}, {"frequency_cm-1": 642, "symmetry": "A2u (∥ c)", "relative_intensity": 35, "raman_active": false, "kinetic_energy": "O 69%, Cr 16%", "motion": "stretches Te–O"}, {"frequency_cm-1": 643, "symmetry": "A1u", "relative_intensity": null, "raman_active": false, "kinetic_energy": "O 100%", "motion": "stretches Cr–O"}, {"frequency_cm-1": 687, "symmetry": "Eu (⊥ c)", "relative_intensity": 10, "raman_active": false, "kinetic_energy": "O 94%", "motion": "stretches Te–O"}, {"frequency_cm-1": 693, "symmetry": "Eg", "relative_intensity": null, "raman_active": true, "kinetic_energy": "O 94%", "motion": "stretches Te–O"}, {"frequency_cm-1": 694, "symmetry": "A1g", "relative_intensity": null, "raman_active": true, "kinetic_energy": "O 100%", "motion": "stretches Te–O"}, {"frequency_cm-1": 695, "symmetry": "A1u", "relative_intensity": null, "raman_active": false, "kinetic_energy": "O 99%", "motion": "stretches Te–O"}, {"frequency_cm-1": 723, "symmetry": "A2g", "relative_intensity": null, "raman_active": false, "kinetic_energy": "O 70%, Cr 18%", "motion": "stretches Cr–O and Te–O"}]}, "ground_state": {"method": "r²SCAN", "program": "dft", "energy_above_hull_meV_per_atom": 13, "magnetic_order": "antiferromagnetic"}, "notes_on_the_results": {"notes": ["The Born charges, as means over directions and each element's atoms, are 2.76 for Sr, 3.87 for Cr, 4.85 for Te and −1.91 for O. A line's dipole needn't follow from the mean Born charges, since their principal values run from 2.31 to 4.65 for Cr, from 2.42 to 6.07 for Te and from −2.98 to −1.00 for O.", "The remaining notes are on the crystal's structure and ground state.", "In its magnetic order, a distortion strains the crystal by up to 1.8% and shifts atoms by up to 0.07 Å, which is averaged out in the structure that is given.", "Without a U, the gap in r²SCAN of a compound with moments on an open d shell can be several times too narrow."]}, "run_times": {"this_property": ["r²SCAN finite-difference Γ-point phonons with their ground state (36 atoms, 54 k-points, spin-polarised): 41 min on 16 vCPUs (AMD EPYC).", "r²SCAN single point with Berry-phase polarisation, 55 runs (36 atoms, 160 k-points, spin-polarised): 88 s to 5.7 min each on 16 vCPUs, summing to 3.3 h.", "HSE06 single point (36 atoms, 20 k-points, spin-polarised): 76 s on 16 vCPUs (AMD EPYC).", "HSE06 DFPT permittivity and Born charges with their ground state (36 atoms, 20 k-points, further k-points of its own for the field's response, spin-polarised): 35 min on 32 vCPUs (Intel Xeon).", "Together these used 83 vCPU-hours."]}}